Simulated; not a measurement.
{"material": "amorphous Ge₂₄Sn₈Te₆₈", "family": "selector and phase-change alloys", "design": {"base": "Te", "second": "Ge", "second_percent": 24, "third": "Sn", "third_percent": 8, "fourth": null, "fourth_percent": 0}, "nominal_atomic_percent": {"Ge": 24.0, "Sn": 8.0, "Te": 68.0}, "method": "A learned potential (a NEP) cooled 6 melts of about 100 atoms (starting temperature 1200 K) at 0.7 K/ps, under 0.3 GPa, and another, PET-MAD, annealed them. r²SCAN+rVV10 then relaxed each glass's atoms and volume at 0 K. The melts were cooled under a load, which was chosen to bring six trial glasses near their measured densities. So fast a quench leaves more disorder than a real glass has, and the composition may really crystallise or unmix. The cells were relaxed in r²SCAN+rVV10 at one k-point, without spin, first by VASP and then more tightly by our DFT code, which moved a cell's atoms by up to 0.12 Å. The density, the neighbours, the spectrum and HSE06's levels are our DFT code's, of the cells as it left them. The moduli, the formation energy and any dielectric constant are VASP's, of the cells as VASP had left them. A cell counts as relaxed if no force is over 0.15 eV/Å. A learned potential proposes how the ions follow a strain or a field, and directions in which it slides are pinned. That can leave one cell's modulus a fifth too high. The moduli are Voigt's averages, an upper bound. Neighbours are counted within 0.4 Å of the sum of their covalent radii but not across four-membered rings, and their means are over the atoms. The mean bond length averages each kind of bond's median. The formation energy is from the elements' crystals and molecules, whose runs had their own cutoff and k-meshes, with no correction. The electrons' responses are plain r²SCAN's. The spectrum is our DFT code's, of independent electrons on a 2×2×2 mesh, with the empty bands raised by HSE06's shift. Tauc's line is fitted where α is 100,000 to 400,000 per cm. The index is at 1550 nm, from that spectrum alone. The index leaves out the defects' absorption, below the Tauc gap or under 0.25 eV in r²SCAN. A nearly gapless cell's index can be a fifth from the others'. The gap between a cell's HSE06 levels is left out where its gap at Γ in r²SCAN+rVV10 is under 0.25 eV, as such a cell may have a lower state with spin. In plain r²SCAN the mean gap of the cells whose HSE06 gaps are given is 0.43 eV at Γ, but 0.21 eV on the spectrum's mesh, so a gap at Γ can overstate a cell's band gap.", "check_against_measurements": {"summary": "Against measurements on chalcogenide films and glasses, this method's mean error, and its root-mean-square error in a change, were: density 3% low and 4% (32 cases, and 1 with no value); Young's modulus 14% low and 20% (32 cases); index 7% high and 11% (18 cases); dielectric constant κ 4% high and 24% (8 cases, and 2 with no value); Tauc gap 22% low and 29% (27 cases). Over amorphous materials of all sorts, they were 1% high and 2% for 50 bond lengths, and 1% high and 13% for 53 coordination numbers. Between like materials the Tauc gap did no better than predicting no change. There were too few cases to judge dielectric constant κ. No formation energy or thermal conductivity was compared. The check didn't have our DFT code's relaxation, spectra and levels, so the errors with those are untested.", "properties": {"density": {"bar": "met", "least_change_taken_as_resolved": "10%"}, "Young's modulus": {"bar": "missed, with an error in a change of 20%, against a bar of 13% and 44% for predicting no change", "least_change_taken_as_resolved": "22%"}, "refractive index": {"bar": "missed, with an error in a change of 11%, against a bar of 3.5% and 22% for predicting no change", "least_change_taken_as_resolved": "13%"}, "mean bond length": {"bar": "missed, with an error in a change of 2.7% among films, against a bar of 2% and 22% for predicting no change", "least_change_taken_as_resolved": "4%"}, "mean coordination number": {"bar": "missed, with an error in a change of 13% (15% among films), against a bar of 10% and 69% for predicting no change", "least_change_taken_as_resolved": "17%"}}, "failed": {"Tauc gap, between like materials": "an error in a change of 29%, against a bar of 9% and 24% for predicting no change"}}, "density_g_per_cm3": {"mean": 5.557, "standard_error": 0.039, "cells": 6}, "youngs_modulus_gpa": null, "refractive_index": {"mean": 4.6, "standard_error": 0.066, "cells": 6}, "tauc_gap_ev": {"mean": 0.435, "standard_error": 0.039, "cells": 6}, "mean_coordination": {"mean": 2.72, "standard_error": 0.02, "cells": 6}, "mean_bond_length_angstrom": {"mean": 2.749, "standard_error": 0.005, "cells": 6}, "formation_energy_ev_per_atom": {"mean": 0.022, "standard_error": 0.002, "cells": 6}, "reuss_lower_bound_on_youngs_modulus_gpa": null, "neighbours": {"Ge": {"Ge": {"number": 0.083, "median_distance_angstrom": 2.562}, "Te": {"number": 3.535, "median_distance_angstrom": 2.65}}, "Sn": {"Ge": {"number": 0.021, "median_distance_angstrom": 2.921}, "Te": {"number": 3.333, "median_distance_angstrom": 2.982}}, "Te": {"Ge": {"number": 1.248, "median_distance_angstrom": 2.65}, "Sn": {"number": 0.392, "median_distance_angstrom": 2.982}, "Te": {"number": 0.686, "median_distance_angstrom": 2.846}}}, "spectrum": {"note": "Near and below the gap it includes the defect states that so fast a quench leaves. There one cell's transition can dominate, and so coarse a mesh can exaggerate it. Points that those lowest transitions dominate are left out.", "photon_energy_ev": [0.9, 1.4, 1.9, 2.4, 2.9, 3.4], "epsilon_2": [7.884, 13.321, 15.059, 15.645, 14.628, 13.892]}, "each_cells_hse06_gap_between_levels_at_gamma_ev": [null, null, 0.594, 0.643, null, 0.704], "hse06_shift_of_the_spectrum_ev": 0.259, "each_cells_refractive_index": [4.613, 4.82, 4.757, 4.379, 4.544, 4.508], "notes_on_the_results": {"why_null": "Values of youngs_modulus_gpa and reuss_lower_bound_on_youngs_modulus_gpa that aren't known to be sound are left out.", "remarks": ["Cell 1 gave no response to a field. As VASP had left it, its gap in r²SCAN is under 0.25 eV, which is too narrow for a finite field.", "Cell 2 gave no response to a field. As VASP had left it, its gap in r²SCAN is under 0.25 eV, which is too narrow for a finite field.", "Cell 3 gave no response to a field. The electrons didn't reach self-consistency.", "Cell 4 gave no response to a field. As VASP had left it, its gap in r²SCAN is under 0.25 eV on the spectrum's finer mesh, which is too narrow for a finite field, and its response is left out.", "HSE06's highest filled and lowest empty levels at Γ may be a defect's.", "HSE06's shift is how much further apart it puts the six levels on each side of the gap, on average, than r²SCAN does.", "Tauc's line is fitted to the cells' mean r²SCAN spectrum of independent electrons, raised by HSE06's shift, where α is 100,000 to 400,000 cm⁻¹.", "The cells that have a spectrum have a mean density of 5.557 g/cm³.", "These cells' mean spectrum absorbs at the index's wavelength (α is about 60,000 cm⁻¹), so that figure is the real part."]}, "run_times": ["melt and quench on a learned NEP in LAMMPS, and an anneal on PET-MAD-S 1.6, 6 runs (100 atoms): 1,312 to 1,496 s each on 4 vCPUs (AMD EPYC).", "r²SCAN+rVV10 relaxation in our DFT code, 6 runs (100 atoms): 75 to 112 s each on 8 vCPUs (AMD EPYC).", "r²SCAN optical spectrum and HSE06 levels in our DFT code, 6 runs (100 atoms): 124 to 247 s each on 16 vCPUs (AMD EPYC, Intel Xeon)."]}